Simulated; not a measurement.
{"formula": "InSb", "space_group": "F-43m", "property": "a dopant's or impurity's charge states, levels and formation energy", "of": {"defect": "P on Sb's site"}, "series": ["Guests on Sb's site in InSb (F-43m)", "P on Sb's site in different crystals"], "results": {"r²SCAN+rVV10": {"method": {"name": "r²SCAN+rVV10 supercell at one k-point, searched from several starting structures in PBEsol, corrected for its size, and set against HSE06's band edges, with the energies of the states that are stable or nearly so from a larger supercell of 128 atoms at four k-points", "program": "VASP 6.6.1 for the supercells and the alignment of the band edges, and our DFT code for the host's permittivities, gap in HSE06 and competing phases, with our own scripts for the search, the relaxations and the size correction", "known_error": "As it's run here, against 16 measured levels of s and p elements on a site (12 in Si or Ge), this method was 0.09 eV off on average, or 7% of the gap (34% at worst), where guessing mid-gap is 31% off. That passed our mark. It gave no value for 2 more. For impurities of all sorts it missed our pass mark in Ge, since it lacked over a fifth of the levels and it often mistook the change from one guest to another: 29 levels were 24% of the gap off on average, and mostly too high. The tests of the method as it's run here weren't blind: the calculation, and our rules for which values count, were refined after results on those cases had been seen, though nothing was fitted to them. Formation energies were checked only for 8 interstitial 3d metals in Si, and were 0.43 eV (16%) from measured ones on average, and mostly too low.", "formation_energies": "They are VASP's, all shifted by under 0.01 eV, which is our DFT code's difference from it on single points at a charge of 0, each with its own elements. That is because VASP's PAW files here are lighter."}, "values": {"host_band_gap_in_HSE06_eV": 0.36, "stable_charges": [0], "transition_levels": [], "formation_energy_with_fermi_level_at_valence_band_top_eV": {"0": 0.28}, "formation_energy_with_fermi_level_in_mid_gap_eV": 0.28, "growth_for_these_energies": {"favours_the_defect": "most", "chemical_potentials_from_elements_at_0_K_eV": {"P": -0.7, "Sb": -0.41}, "in_equilibrium_with": ["solid InP from the Materials Project"]}}, "bader_charges": {"method": "Bader's partition of r²SCAN+rVV10's density in our DFT code, on VASP's structures and spins, in units of e. They are usually much smaller than formal charges.", "by_the_cell's_charge": {"0": {"guest": -0.92, "atom_that_it_replaces": -0.53, "nearest_neighbours": [{"element": "In", "count": 4, "mean_charge": 0.65, "in_the_perfect_crystal": 0.53}]}}}, "second_code": {"method": "Our DFT code repeated the stable states in r²SCAN+rVV10 as single points on VASP's structures and spins, with its own PAW files and its own energies of the elements. It then searched each for a lower electronic state, with the spin free and the atoms held. The structures, the band edges, any change in a larger supercell and any hydrogen-like estimate are taken from the first calculation, so those aren't checked.", "formation_energy_from_the_elements_in_mid_gap": {"VASP_eV": -0.02, "dft_eV": -0.02}, "search_by_charge": {"0": "It found no state more than 0.05 eV lower."}}}, "HSE06": {"method": {"name": "HSE06 supercell at one k-point, with the atoms relaxed from where r²SCAN+rVV10 left them after a search in PBEsol, and corrected for its size, with r²SCAN+rVV10's changes of energy in a larger supercell of 128 atoms at four k-points", "program": "Our DFT code, after the semilocal runs in VASP 6.6.1, with our own scripts for the search, the relaxations and the size correction", "known_error": "As it's run here, against 18 measured levels of s and p elements on a site (13 in Si or Ge), this method was 0.08 eV off on average, or 9% of the gap (36% at worst), and mostly too high, where guessing mid-gap is 32% off. That passed our mark. For impurities of all sorts it missed our pass mark in Ge, since it lacked over a fifth of the levels and it often mistook the change from one guest to another: 30 levels were 24% of the gap off on average, and mostly too high. The tests of the method as it's run here weren't blind: the calculation, and our rules for which values count, were refined after results on those cases had been seen, though nothing was fitted to them."}, "values": {"host_band_gap_eV": 0.36, "stable_charges": [0], "transition_levels": []}}, "DD-RSH-CAM": {"method": {"name": "DD-RSH-CAM supercell at one k-point, with the atoms relaxed from where r²SCAN+rVV10 left them after a search in PBEsol, and corrected for its size, with r²SCAN+rVV10's changes of energy in a larger supercell of 128 atoms at four k-points", "program": "Our DFT code, after the semilocal runs in VASP 6.6.1, with our own scripts for the search, the relaxations and the size correction", "known_error": "As it's run here, against 16 measured levels of s and p elements on a site (13 in Si or Ge), this method was 0.10 eV off on average, or 10% of the gap (42% at worst), and mostly too high, where guessing mid-gap is 31% off. That passed our mark. It gave no value for 2 more. For impurities of all sorts it missed our pass mark in Ge, since it lacked over a fifth of the levels and it often mistook the change from one guest to another: 30 levels were 23% of the gap off on average, and mostly too high. The tests of the method as it's run here weren't blind: the calculation, and our rules for which values count, were refined after results on those cases had been seen, though nothing was fitted to them."}, "values": {"host_band_gap_eV": 0.44, "stable_charges": [0], "transition_levels": []}}}, "formation_energy_from_the_elements_in_mid_gap": {"about": "The guest comes from its element at 0 K, and any atom that it replaces returns to its own, so no compound limits their chemical potentials. The Fermi level is in the middle of HSE06's gap, and each method has its own lowest charge there. The elements have r²SCAN's structures and magnetic orders in each method, but for weak moments and moves worth under 0.05 eV, and any change that r²SCAN found in a larger supercell is added in each. Unless it's noted otherwise, the r²SCAN and rev-vdW-DF2 values are VASP's, shifted by our DFT code's difference from it on single points in r²SCAN. The HSE06 value comes from the same code and supercells as its levels, with no dispersion forces. The rev-vdW-DF2 value comes from single points in VASP on r²SCAN's structures and spins, at each charge within 0.5 eV of the lowest in r²SCAN. HSE06's and rev-vdW-DF2's formation energies haven't been checked against measurements.", "r²SCAN+rVV10": {"program": "VASP, shifted towards our DFT code", "charge": 0, "energy_eV": -0.02}, "HSE06": {"program": "our DFT code", "charge": 0, "energy_eV": 0.01, "by_charge_with_fermi_level_at_valence_band_top_eV": {"0": 0.01}}, "rev-vdW-DF2": {"program": "VASP, shifted towards our DFT code", "charge": 0, "energy_eV": -0.17}, "agreement": {"on_the_sign": "too near zero to tell", "spread_eV": 0.18}}, "explaining_quantities": {"about": "These are for the first supercell, and the charges that came out stable, except those whose energy is only an estimate. Each functional relaxes from the last one's structure, and stops once it's predicted to gain under 8 meV more (16 in r²SCAN, after its first step), so distances may be a few hundredths of an Å off its own minimum, or still the last one's. One k-point can split bonds that should be equal, by as much as 6% for a soft centre in a narrow gap, and so a splitting of that size doesn't show a real distortion. A guest's move off its site may be false too. Orbitals are Kohn–Sham ones at the supercell's one k-point, which misses the band edges, and count from that functional's own valence-band top with no correction for the cell's charge, so they aren't transition levels. The nearest atoms needn't all be bonded.", "host_band_edges_on_r²SCAN+rVV10's_structure_with_the_mean_potentials_aligned": {"r²SCAN+rVV10": {"valence_band_top_eV": 0.0, "conduction_band_bottom_eV": 0.11}, "HSE06": {"valence_band_top_eV": -0.2, "conduction_band_bottom_eV": 0.16}}, "host_static_permittivity_in_HSE06_principal_values": [16.0, 16.0, 16.0], "r²SCAN+rVV10": {"moments_and_shares": "within VASP's atomic spheres", "nearest_atoms_of_the_replaced_atom_Å": {"In": [2.82, 2.82, 2.82, 2.82]}, "by_charge": {"0": {"no_atom_moved_in_this_functional": true, "nearest_atoms_Å": {"In": [2.63, 2.64, 2.64, 2.64]}, "guest_off_its_site_Å": 0.01, "largest_move_of_a_host_atom_Å": 0.2, "the_cell's_moment_μB": 0, "highest_filled_orbital": {"eV": -0.13, "percent_on_the_guest": 1}, "lowest_empty_orbital": {"eV": 1.07, "percent_on_the_guest": 8}}}}, "HSE06": {"moments_and_shares": "Hirshfeld's and Voronoi's, in our DFT code", "nearest_atoms_of_the_replaced_atom_Å": {"In": [2.82, 2.82, 2.82, 2.82]}, "by_charge": {"0": {"no_atom_moved_in_this_functional": true, "nearest_atoms_Å": {"In": [2.63, 2.64, 2.64, 2.64]}, "guest_off_its_site_Å": 0.01, "largest_move_of_a_host_atom_Å": 0.2, "the_cell's_moment_μB": 0, "highest_filled_orbital": {"eV": -0.19, "percent_on_the_guest": 1}, "lowest_empty_orbital": {"eV": 1.42, "percent_on_the_guest": 8}}}}, "DD-RSH-CAM": {"moments_and_shares": "Hirshfeld's and Voronoi's, in our DFT code", "nearest_atoms_of_the_replaced_atom_Å": {"In": [2.82, 2.82, 2.82, 2.82]}, "by_charge": {"0": {"no_atom_moved_in_this_functional": true, "nearest_atoms_Å": {"In": [2.63, 2.64, 2.64, 2.64]}, "guest_off_its_site_Å": 0.01, "largest_move_of_a_host_atom_Å": 0.2, "the_cell's_moment_μB": 0, "highest_filled_orbital": {"eV": -0.17, "percent_on_the_guest": 1}, "lowest_empty_orbital": {"eV": 1.43, "percent_on_the_guest": 8}}}}}, "structure": {"host": {"relaxed_in": "r²SCAN+rVV10", "relaxed_by": "our DFT code", "cell": {"a": 6.521}, "sites": [["In", "4a", 0, 0, 0], ["Sb", "4c", 0.25, 0.25, 0.25]], "starting_structure": "a measured one from the Crystallography Open Database"}, "defect_in_r²SCAN+rVV10": {"supercell_vectors_Å": [[9.781, 0.0, -9.781], [0.0, 9.781, -9.781], [9.781, 9.781, 0.0]], "the_16_nearest_atoms_from_the_guest_by_charge_Å": {"0": [["In", -1.52, -1.52, -1.52], ["In", 1.52, 1.52, -1.53], ["In", 1.52, -1.53, 1.52], ["In", -1.53, 1.52, 1.52], ["Sb", -0.01, 3.23, 3.23], ["Sb", -3.24, 0.0, 3.23], ["Sb", 3.24, 3.23, -0.02], ["Sb", -3.23, -3.24, -0.01], ["Sb", 0.0, -3.24, 3.22], ["Sb", -3.24, 3.23, 0.0], ["Sb", 3.23, 0.0, -3.24], ["Sb", 3.24, -0.02, 3.23], ["Sb", 3.23, -3.24, 0.0], ["Sb", 0.01, 3.23, -3.24], ["Sb", -3.23, -0.02, -3.24], ["Sb", -0.01, -3.24, -3.23]]}}}, "notes": {"on all the methods": ["Charges from +2 to −2 were calculated, in a supercell of 54 atoms whose images lie 13.8 Å apart. There, at one mean-value k-point, away from Γ, VASP relaxed 20 defect structures with PBEsol, and then, with r²SCAN+rVV10, the best at each charge that the defect held. A relaxation stops, often at its first step in the second functional, once it is predicted to gain under 4 meV more in the first or 8 meV in the second (16 after its first step), and that gain is counted. One that runs out of steps may have up to 50 meV left. The size correction (after Kumagai and Oba) uses a static permittivity of 16.0, from our DFT code's perturbation theory with HSE06. That permittivity may not be converged. Of the structures in PBEsol, 4 began from random distortions, at a charge of 0. Where PBEsol left other forms near the best there, the lowest few were relaxed in r²SCAN+rVV10 too. That stage found no clearly lower state that is counted.", "At a charge of 0, it has 4 In at 2.64 Å, where Sb had 4 In at 2.82 Å.", "An electron that might trap itself beside it wasn't sought.", "Only the nearest neighbours are listed, so longer bonds may be left out.", "Every value leaves out spin–orbit coupling.", "The host was relaxed with its symmetry kept. On a coarser k-mesh that both codes took, VASP's gap with the supercell's PAW files differs from our DFT code's in HSE06 by +0.021 eV (+5.8%), and in DD-RSH-CAM by +0.098 eV (+22.5%). The conduction-band bottom is set by our DFT code's gap, so depths below it from VASP's cells would change by as much against VASP's own.", "DD-RSH-CAM's share of exact exchange comes from the electronic permittivity in HSE06, since r²SCAN nearly closes the gap, and wasn't made self-consistent. Fitted to the screening in the random-phase approximation on r²SCAN's bands, its inverse range is 1.12 Å⁻¹.", "Spin–orbit coupling closes the host's gap in r²SCAN, or nearly does, and may invert its bands, so that gap's change may understate how far the edges move.", "The search can still miss a lower structure. In 91 settled defects of a random sample, twelve further random starting structures at each charge that they held lowered the least energy at some Fermi level by over 0.1 eV in 11, in r²SCAN's first supercell. The median of those falls was 0.4 eV (17% of the gap), and the largest 1.9 eV. Counting unstable charges too, 27 of 424 states fell by over 0.1 eV. This record's values include no such further random structures.", "To scale any error here, 0.1 eV is 28% of this crystal's gap in HSE06. The tests and other runs of ours that the methods' notes cite mostly used earlier builds of the programs."], "on r²SCAN+rVV10": ["Aligned by the mean electrostatic potential, HSE06's valence-band top lies 0.20 eV below r²SCAN+rVV10's, and its conduction-band bottom 0.05 eV above r²SCAN+rVV10's, whose gap is 0.11 eV with the supercell's settings. Spin–orbit coupling is left out, and may narrow that gap by up to a few tenths of an eV. Unless it is said below, a deep level stays put while those edges move, so its depth changes by that edge's shift.", "With r²SCAN+rVV10, VASP also relaxed the states that are stable or nearly so in a larger supercell, of 128 atoms whose images lie 18.4 Å apart, and corrected them likewise. That changed their energies by −0.05 eV at 0. In that cell they and the perfect crystal were last relaxed with four k-points in place of one, which by itself changed their energies by up to 0.01 eV. The results include those changes, while the structures are the first cell's. Any other charge takes the change of the nearest one that was repeated. Counting from the valence-band top, the first cell alone gave no level in the gap.", "The defect is neutral at every Fermi level, with no level in the gap.", "These numbers aren't settled, and are only for information. With the Fermi level at the valence-band top, the formation energy came out at 2.68 eV at a charge of +2.", "With the Fermi level at the valence-band top, the formation energy is 3.19 eV at a charge of −2. By these runs that charge is never stable, and in a larger cell the defect may not keep it.", "At a charge of −1, where it isn't stable, the last carriers may be the band's own, which only so small a cell holds near the defect.", "The chemical potentials rest on energies at 0 K in r²SCAN+rVV10, by our DFT code, of the elements, the host and any competing phases, each relaxed within its symmetry and searched for lower magnetic states in small cells. Those phases were picked from lists of known and predicted crystals by earlier calculations and learned potentials' estimates, so one may have been missed. Unmeasured cells that seem to be only the host with a little of the guest weren't counted.", "The formation energy depends only on the difference between the two chemical potentials, and other pairs may give the same."], "on HSE06": ["Our DFT code then relaxed the perfect cell and four of the defect's structures in HSE06, on the same lattice but without dispersion forces. The perfect cell's atoms hardly moved. The valence-band top is the perfect cell's highest level, moved by HSE06's step from its k-point to the true top, and the gap of 0.4 eV is HSE06's by our DFT code. Spin–orbit coupling is left out, and may narrow that gap by up to a few tenths of an eV.", "At each structure's end our DFT code searched for a lower electronic state, with the net spin free. The atoms were held in that search, so it can miss a state that is lower only once they have moved. For the states that count it found none more than 0.03 eV lower.", "With r²SCAN+rVV10, VASP also relaxed the states that are stable or nearly so in a larger supercell, of 128 atoms whose images lie 18.4 Å apart, and corrected them likewise. That changed their energies by −0.05 eV at 0. In that cell they and the perfect crystal were last relaxed with four k-points in place of one, which by itself changed their energies by up to 0.01 eV. HSE06 wasn't run in that cell, and its energies at those charges are given the same changes. Any other charge takes the change of the nearest one that was repeated.", "The defect is neutral at every Fermi level, with no level found in the gap. No positive state was found to be stable in the gap. No negative state was found to be stable in the gap.", "Counting from the valence-band top, the study from r²SCAN+rVV10's energies, in the same gap, has no level in the gap.", "The defect's own relaxation in HSE06 gained 0.03 eV at +2, 0.00 eV at 0, 0.00 eV at −1 and 0.00 eV at −2."], "on DD-RSH-CAM": ["Our DFT code then relaxed the perfect cell and four of the defect's structures in DD-RSH-CAM, on the same lattice but without dispersion forces. The perfect cell's atoms hardly moved. The valence-band top is the perfect cell's highest level, moved by DD-RSH-CAM's step from its k-point to the true top, and the gap of 0.4 eV is DD-RSH-CAM's by our DFT code. Spin–orbit coupling is left out, and may narrow that gap by up to a few tenths of an eV. DD-RSH-CAM's share of exact exchange falls from 100% at short range to 7% at long range, which is the inverse of the crystal's electronic permittivity, and is half way between at 0.4 Å.", "At each structure's end our DFT code searched for a lower electronic state, with the net spin free. The atoms were held in that search, so it can miss a state that is lower only once they have moved. For the states that count it found none more than 0.03 eV lower.", "With r²SCAN+rVV10, VASP also relaxed the states that are stable or nearly so in a larger supercell, of 128 atoms whose images lie 18.4 Å apart, and corrected them likewise. That changed their energies by −0.05 eV at 0. In that cell they and the perfect crystal were last relaxed with four k-points in place of one, which by itself changed their energies by up to 0.01 eV. DD-RSH-CAM wasn't run in that cell, and its energies at those charges are given the same changes. Any other charge takes the change of the nearest one that was repeated.", "The defect is neutral at every Fermi level, with no level found in the gap. No positive state was found to be stable in the gap. No negative state was found to be stable in the gap.", "Counting from the valence-band top, the study from r²SCAN+rVV10's energies, in HSE06's gap of 0.4 eV, has no level in the gap.", "The defect's own relaxation in DD-RSH-CAM gained 0.01 eV at +2, 0.00 eV at 0, 0.00 eV at −1 and 0.00 eV at −2."]}, "run_times": ["HSE06 single point, with a search for lower states, in our DFT code (54 atoms): 195 s on 8 vCPUs (AMD EPYC).", "HSE06 relaxation, with a search for lower states, in our DFT code, 5 runs (54 atoms): 96 to 1,371 s each on 8 vCPUs (AMD EPYC, Intel Xeon).", "HSE06 band edges of the host in our DFT code (2 atoms): 6 s on 16 vCPUs (AMD EPYC).", "DD-RSH-CAM single point, with a search for lower states, in our DFT code (54 atoms): 255 s on 8 vCPUs (AMD EPYC).", "DD-RSH-CAM relaxation, with a search for lower states, in our DFT code, 5 runs (54 atoms): 141 to 918 s each on 8 vCPUs (AMD EPYC, Intel Xeon).", "DD-RSH-CAM band edges of the host in our DFT code (2 atoms): 6 s on 16 vCPUs (AMD EPYC).", "HSE06 single point of a reference in our DFT code, 2 runs (2 to 4 atoms): 9 to 18 s each on 8 vCPUs (AMD EPYC).", "r²SCAN+rVV10 single point, with a search for lower states, in our DFT code, 2 runs (54 atoms): 46 to 82 s each on 8 vCPUs (AMD EPYC, Intel Xeon).", "r²SCAN+rVV10 single point of a reference in our DFT code, 2 runs (2 to 4 atoms): 5 s each on 8 vCPUs (AMD EPYC, Intel Xeon)."]}